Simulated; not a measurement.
{"formula": "CsCa(CO3)F", "space_group": "P-62m", "property": "lattice thermal conductivity", "of": {"temperature_K": 600}, "method": {"name": "the phonons' Boltzmann equation with three-phonon, four-phonon and isotope scattering, and wave-like tunnelling between branches, on forces from r²SCAN", "program": "The DFT code, phono3py 4.13 and FourPhonon 1.3, with our own scripts for the force constants", "known_error": "In our tests near 300 K, some in PBEsol, crystals that were too anharmonic for this method or had imaginary modes came out at 0.3 to 4 times the measured value."}, "notes": ["Wavevectors q are in the reciprocal axes of the conventional cell.", "The remaining notes are on the crystal's structure and ground state.", "The gap in r²SCAN is typically 20 to 30% too narrow, by our tests."], "caution": "Some of these results are doubtful; see the notes after them.", "values": {"conductivity_W_per_m_K": null}, "structure": {"cell": {"a": 9.282, "c": 4.549}, "sites": [["Cs", "3f", 0.279, 0, 0], ["Ca", "3g", 0.6135, 0, 0.5], ["C", "1b", 0, 0, 0.5], ["C", "2d", "1/3", "2/3", 0.5], ["O", "3g", 0.8614, 0, 0.5], ["O", "6k", 0.2068, 0.5183, 0.5], ["F", "3f", 0.6158, 0, 0]], "relaxed_in": "r²SCAN", "starting_structure": "a measured one from the Crystallography Open Database"}, "ground_state": {"method": "r²SCAN", "program": "dft", "energy_above_hull_meV_per_atom": 0, "magnetic_order": "none"}, "notes_on_the_results": {"notes": ["The conductivity isn't settled, since the calculation gives its phonons a mean width of 14.5% of their frequencies, which is too wide for the method, whose limit is 8%. That width may be the method's error, since the crystal has stiff bonds, with phonons up to 1527 cm⁻¹, and where such bonds swing, as in a molecular ion, this method can overstate four-phonon scattering. Without four-phonon scattering, whose calculated rates are unsure once they are so high, the mean width would be 4.1%. The fitted force constants give no imaginary phonon.", "The solution itself came to 0.97 W/(m K), as a mean over directions. That and the figures below may be far off, and count as no values. In our tests, crystals that were too anharmonic mostly came out at 0.4 to 0.9 times their measured conductivities, but CuI at 4 times. The force constants were fitted to the forces in 68 randomly displaced supercells, with Born charges found by perturbation theory with r²SCAN.", "By direction, the solution came to 0.91 W/(m K) in the plane of a and b, and 1.09 along c.", "The heat capacity is 2.25 MJ/(m³ K). In displacements as large as classical thermal motion's, the cubic forces are 20% of the harmonic ones. The strongest bonds set that figure, which says little of a loosely held atom. Over all the modes, most of which carry little heat, the phonons' widths are on average 14.5% of their frequencies, and would be 4.1% without four-phonon scattering. Four-phonon collisions make 28% of the scattering of those that carry the heat.", "Half of the heat is carried by phonons below 46 cm⁻¹, and nine tenths below 274, in a spectrum that reaches 1527 and whose widest gap runs from 1118 to 1424. Half is carried by free paths of over 5.6 nm, in modes that hold 0.89% of the heat capacity. Half is carried by phonons that are faster than 2.4 km/s, and half by those that live longer than 2.2 ps. These medians follow whichever modes still carry the heat, so more scattering can raise them.", "By frequency, in steps of 50 cm⁻¹ from zero, the shares of the heat are 53, 13, 7, 4, 9, 9 and 1%, with 4% above 350. By branch, counted from the lowest at each wavevector, the first 6 carry 19, 21, 21, 1, 1 and 1%, and the other 57 together 37%.", "These are the 8 modes with the largest shares of the heat on this mesh of 325 wavevectors, each with its number of equivalent wavevectors, its frequency, speed and lifetime, and their joint share: branch 3 at q = (1/5, 0, 1/13), ×12, 46 cm⁻¹, 4.0 km/s, 3.3 ps, 7.1%; branch 3 at q = (1/5, 0, 0), ×6, 41 cm⁻¹, 4.3 km/s, 4.6 ps, 6.8%; branch 2 at q = (1/5, 0, 1/13), ×12, 28 cm⁻¹, 2.6 km/s, 6.2 ps, 5.5%; branch 2 at q = (1/5, 0, 0), ×6, 24 cm⁻¹, 2.8 km/s, 7.0 ps, 4.4%; branch 1 at q = (1/5, 0, 1/13), ×12, 27 cm⁻¹, 2.6 km/s, 3.6 ps, 3.3%; branch 3 at q = (0, 0, 1/13), ×2, 27 cm⁻¹, 4.6 km/s, 8.2 ps, 3.1%; branch 3 at q = (1/5, 0, 2/13), ×12, 60 cm⁻¹, 3.2 km/s, 2.2 ps, 2.3%; branch 1 at q = (1/5, 0, 2/13), ×12, 35 cm⁻¹, 2.4 km/s, 3.8 ps, 2.2%. The modes nearest Γ also stand for the longer waves that the mesh misses, so their shares, and those of the lowest frequencies, depend on the mesh. The four-phonon rates are sampled at random, so the lifetime and share of a mode that is scattered mostly that way can be far off.", "It would be 43% higher without four-phonon scattering, the same with one isotope of each element, and the same by relaxation times, which treat every collision as resisting the flow. Tunnelling between modes gives 42% of it, or 0.41 W/(m K), which is left out of the shares of the heat above. Our own correction for the longest sound waves, which phono3py's mesh samples poorly, gives 8% of the conductivity. In grains of 100 nm, whose walls scatter every phonon, it is 0.92 W/(m K), or 95% as much. That includes 0.41 W/(m K) of tunnelling, which was calculated again with the walls' scattering added to the modes' widths. Of the heat in those grains, tunnelling aside, half is carried below 50 cm⁻¹ and nine tenths below 276, and the lowest three branches carry 58%. With tunnelling, the conductivity within such a grain is 0.87 W/(m K) along a, 0.87 along b and 1.03 along c. Tunnelling isn't calculated again for the mean values without four-phonon scattering and with one isotope of each element, but is held at 0.41 W/(m K).", "By the fitted force constants, the lowest optical mode at Γ is 64 cm⁻¹, moving the atoms mostly perpendicular to c, with 96% of its kinetic energy on Cs; and the lowest mode of the waves that double the cell, at M, is 47 cm⁻¹, moving the atoms mostly along c, with 65% of its kinetic energy on Cs, 15% on O and 12% on Ca. A mode can be low because its atoms are heavy, so these shares needn't show which atom is held most loosely.", "At 600 K its phonons are strongly damped. Heat then also shifts their frequencies, which is left out, and can change the value by a third or more. The widths and the four-phonon share may be too high, and the conductivity too low, since the crystal has stiff bonds, with phonons up to 1527 cm⁻¹, and where such bonds swing, as in a molecular ion, this method can overstate four-phonon scattering.", "A separate calculation of its harmonic spectrum, by frozen waves, found no imaginary mode at its own wavevectors."]}, "run_times": {"this_property": ["Drawing of randomly displaced supercells: 2 s on 4 vCPUs (Intel Xeon).", "r²SCAN single point, 72 runs: from 5 s (63 atoms, 4 k-points) to 23 s (105 atoms, 6 k-points) on 16 vCPUs (AMD EPYC), summing to 15 min.", "r²SCAN DFPT permittivity and Born charges with their ground state (21 atoms, 45 k-points, further k-points of its own for the field's response): 18 s on 16 vCPUs (AMD EPYC).", "phono3py and FourPhonon, phonon Boltzmann transport with three-phonon scattering and randomly sampled four-phonon processes, after a fit of force constants to given forces (21 atoms, 325 three-phonon q-points): 2.9 min on 16 vCPUs (Intel Xeon).", "Together these used 4.8 vCPU-hours."]}}